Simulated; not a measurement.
{"formula": "AgMg2InSe4", "space_group": "Cm", "property": "point defect", "of": {"defect": "N on Se's site", "site": ["Se", "2a", 0.1876, 0, 0.2022]}, "method": {"name": "DD-RSH-CAM supercell at one k-point, with the atoms held where r²SCAN+rVV10 left them after a search in PBEsol, and corrected for its size", "program": "VASP 6.6.1, with our DFT code for the band gap and the permittivities, and pydefect 0.10.1 for the correction", "known_error": "Four deep acceptors' levels were 0.4 to 1.2 eV deeper than measured."}, "notes": ["Charges from +1 to −1 were calculated, in a supercell of 48 atoms whose images lie 10.1 Å apart. There, at one mean-value k-point, away from Γ, VASP relaxed twelve defect structures with PBEsol, and then, with r²SCAN+rVV10, the best at each charge that the defect held. A relaxation stops, often at its first step in the second functional, once it is predicted to gain under 4 meV more in the first or 8 meV in the second, and that gain is counted. One that runs out of steps may have up to 50 meV left. The size correction (after Kumagai and Oba) uses a static permittivity of 8.3 to 9.8 by axis. Of three sites it is on the one that is lowest at a charge of −1, by 0.02 and 0.42 eV in PBEsol. Its other charges were started only there, and on another site its levels may differ. Of the four sites that Se has, only three were calculated.", "Only the nearest neighbours are listed, so longer bonds may be left out.", "The remaining notes are on the crystal's structure and ground state.", "r²SCAN+rVV10 puts Cu's and Ag's filled d levels too high, so such a compound's gap is typically 0.6 to 1.1 eV too narrow, and can close."], "caution": "Some of these results are doubtful; see the notes after them.", "structure": {"cell": {"a": 15.444, "b": 4.238, "c": 7.34, "beta": 117.11}, "sites": [["Ag", "2a", 0, 0, 0], ["Mg", "2a", 0.2277, 0, 0.5757], ["Mg", "2a", 0.7388, 0, 0.0929], ["In", "2a", 0.4761, 0, 0.52], ["Se", "2a", 0.1876, 0, 0.2022], ["Se", "2a", 0.413, 0, 0.7843], ["Se", "2a", 0.6687, 0, 0.6945], ["Se", "2a", 0.9296, 0, 0.2799]], "relaxed_in": "r²SCAN+rVV10", "starting_structure": "a calculated one, made by putting other elements into a structure from the Materials Project or the Crystallography Open Database and relaxing it with the learned potential PET-OMat"}, "values": {"host_band_gap_eV": 1.79, "stable_charges": [0, -1], "transition_levels": [{"charges": "0/-1", "above_valence_band_eV": null, "below_conduction_band_eV": null}]}, "ground_state": {"method": "r²SCAN+rVV10", "program": "our DFT code", "energy_above_hull_meV_per_atom": 36, "magnetic_order": "none"}, "notes_on_the_results": {"notes": ["VASP then ran DD-RSH-CAM on three of the defect's structures and on the perfect cell, with the atoms held. Those are the states that were stable in r²SCAN or might become so, and the hybrid hasn't tested any other charge. The valence-band top is the perfect cell's highest level, moved by r²SCAN's step from its k-point to the true top, and the gap of 1.8 eV is DD-RSH-CAM's by our DFT code. DD-RSH-CAM's share of exact exchange falls from 100% at short range to 17% at long range, which is the inverse of the crystal's electronic permittivity, and is half way between at 0.4 Å.", "A carrier that is widely spread in r²SCAN isn't shown to be localised in the hybrid. In so small a cell its exchange with itself and the size correction then make its level too deep, so that isn't settled. In our tests such acceptors came out 0.15 to 0.35 eV deeper than measured.", "As the Fermi level rises through the gap, the defect's charge goes from 0 to −1. (0/−1) isn't settled, and came out 0.55 eV above the valence-band top and 1.24 eV below the conduction-band bottom. No positive state was found to be stable in the gap (though the crossing (+1/0) lies only 0.24 eV inside the valence band).", "Counting from the valence-band top, the study from r²SCAN+rVV10's energies, in HSE06's gap of 1.2 eV, has (0/−1) at 0.12 eV. That puts (0/−1) 1.04 eV below HSE06's conduction-band bottom.", "At a charge of −1, it has 3 Mg at 1.99 Å and 1 Ag at 2.17 Å, where Se had 3 Mg at 2.52 Å and 1 Ag at 2.58 Å. At a charge of 0, with one unpaired electron and 63% of the atoms' spin on three Se, it has 3 Mg at 1.99 Å and 1 Ag at 2.16 Å, where Se had 3 Mg at 2.52 Å and 1 Ag at 2.58 Å.", "At a charge of −1 at least one starting structure didn't settle, or rearranged the whole cell, and is left out."]}, "run_times": {"this_property": ["Our DFT code, r²SCAN DFPT permittivity and Born charges with their ground state (8 atoms, 200 k-points, further k-points of its own for the field's response): 84 s on 16 vCPUs (AMD EPYC).", "Our DFT code, RPA@r²SCAN dielectric matrix at one q-point with its ground state (8 atoms, 4 k-points, 892 empty bands, 150 eV screening cutoff): 14 s on 16 vCPUs (AMD EPYC).", "Our DFT code, DD-RSH-CAM single point (8 atoms, 80 k-points): 2.0 min on 16 vCPUs (AMD EPYC).", "Our DFT code, DD-RSH-CAM's screened stand-in single point with band energies (8 atoms, 80 k-points, bands at 1 k-point): 3.1 min on 16 vCPUs (Intel Xeon).", "Our DFT code, r²SCAN single point, 2 runs (8 atoms): 10 s (48 k-points) and 22 s (200 k-points) on 4 vCPUs (AMD EPYC).", "Our DFT code, r²SCAN single point with band energies (8 atoms, 120 k-points, bands at 146 k-points): 12 s on 16 vCPUs (AMD EPYC).", "Our DFT code, r²SCAN single point with band energies (8 atoms, 120 k-points, bands at 21 k-points): 20 s on 4 vCPUs (AMD EPYC).", "Our DFT code, HSE06 single point with band energies (8 atoms, 80 k-points, bands at 1 k-point): 86 s on 16 vCPUs (AMD EPYC).", "Our DFT code, r²SCAN single point with band energies (8 atoms, 108 k-points, bands at 4 k-points): 17 s on 4 vCPUs (AMD EPYC).", "Our DFT code, r²SCAN DFPT Γ-point phonons, permittivity and Born charges with their ground state (8 atoms, 200 k-points, further k-points of its own for the field's response): 2.0 min on 16 vCPUs (AMD EPYC).", "pydefect, finite-size charge corrections, 17 runs: 2 to 4 s each on 4 vCPUs (AMD EPYC), summing to 44 s.", "Its runs, timed or not, include those on the perfect crystal, and the semilocal search for the defect's structures."]}}